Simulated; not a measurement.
{"formula": "C9H10BF3N3P", "space_group": "P2_1", "property": "electric field gradients and quadrupole couplings", "method": {"name": "r²SCAN+rVV10", "program": "dft", "known_error": "In our tests on 74 crystals, 83 quadrupole couplings of various elements lay typically 10% from the measured ones, and within 25% four times in five, though small ones can be far off."}, "notes": ["The gradients are for atoms at rest. Vzz is the tensor's principal value of largest size. A coupling is the size of eQVzz/h, for the isotope's tabulated quadrupole moment Q (Stone, IAEA, INDC(NDS)-0833, 2021). A site's number counts its element's sites in the structure's order.", "Our tests had no ²H, and no ¹⁴N in a molecule. Where water or a CH₃, NH₃ or NH₄ group turns, a measured coupling is an average, and can be far smaller.", "The remaining notes are on the crystal's structure and ground state.", "In a crystal of molecules, the gap in r²SCAN+rVV10 was typically 35 to 45% narrower than by G₀W₀ in our tests."], "caution": "Some of these results are doubtful; see the notes after them.", "values": {"sites": {"C1": {"Vzz_1e21_V_per_m2": 3.0, "asymmetry": 0.14}, "C2": {"Vzz_1e21_V_per_m2": 2.33, "asymmetry": 0.71}, "C3": {"Vzz_1e21_V_per_m2": -4.61, "asymmetry": 0.38}, "C4": {"Vzz_1e21_V_per_m2": 3.99, "asymmetry": 0.24}, "C5": {"Vzz_1e21_V_per_m2": 3.25, "asymmetry": 0.02}, "C6": {"Vzz_1e21_V_per_m2": 2.96, "asymmetry": 0.15}, "C7": {"Vzz_1e21_V_per_m2": 3.18, "asymmetry": 0.09}, "C8": {"Vzz_1e21_V_per_m2": 3.14, "asymmetry": 0.07}, "C9": {"Vzz_1e21_V_per_m2": 4.5, "asymmetry": 0.12}, "H1": {"Vzz_1e21_V_per_m2": 2.65, "asymmetry": 0.06, "isotope": "2H", "quadrupole_coupling_size_MHz": 0.183, "highest_NQR_line_MHz": 0.14}, "H2": {"Vzz_1e21_V_per_m2": 2.82, "asymmetry": 0.07, "isotope": "2H", "quadrupole_coupling_size_MHz": 0.195, "highest_NQR_line_MHz": 0.15}, "H3": {"Vzz_1e21_V_per_m2": 2.86, "asymmetry": 0.04, "isotope": "2H", "quadrupole_coupling_size_MHz": 0.197, "highest_NQR_line_MHz": 0.15}, "H4": {"Vzz_1e21_V_per_m2": 2.79, "asymmetry": 0.06, "isotope": "2H", "quadrupole_coupling_size_MHz": 0.193, "highest_NQR_line_MHz": 0.148}, "H5": {"Vzz_1e21_V_per_m2": 2.7, "asymmetry": 0.08, "isotope": "2H", "quadrupole_coupling_size_MHz": 0.186, "highest_NQR_line_MHz": 0.143}, "H6": {"Vzz_1e21_V_per_m2": 2.77, "asymmetry": 0.09, "isotope": "2H", "quadrupole_coupling_size_MHz": 0.191, "highest_NQR_line_MHz": 0.148}, "H7": {"Vzz_1e21_V_per_m2": 2.71, "asymmetry": 0.09, "isotope": "2H", "quadrupole_coupling_size_MHz": 0.187, "highest_NQR_line_MHz": 0.145}, "H8": {"Vzz_1e21_V_per_m2": 2.84, "asymmetry": 0.06, "isotope": "2H", "quadrupole_coupling_size_MHz": 0.197, "highest_NQR_line_MHz": 0.15}, "H9": {"Vzz_1e21_V_per_m2": 2.84, "asymmetry": 0.05, "isotope": "2H", "quadrupole_coupling_size_MHz": 0.197, "highest_NQR_line_MHz": 0.15}, "H10": {"Vzz_1e21_V_per_m2": 2.69, "asymmetry": 0.08, "isotope": "2H", "quadrupole_coupling_size_MHz": 0.186, "highest_NQR_line_MHz": 0.143}, "B": {"Vzz_1e21_V_per_m2": -0.71, "asymmetry": 0.07, "Vzz_axis": "at 70° to its shortest bond (to F)", "isotope": "11B", "quadrupole_coupling_size_MHz": 0.7, "highest_NQR_line_MHz": 0.35}, "P": {"Vzz_1e21_V_per_m2": -13.5, "asymmetry": 0.73}, "N1": {"Vzz_1e21_V_per_m2": 4.27, "asymmetry": 0.75, "isotope": "14N", "quadrupole_coupling_size_MHz": 2.11, "highest_NQR_line_MHz": 1.98}, "N2": {"Vzz_1e21_V_per_m2": 4.32, "asymmetry": 0.79, "isotope": "14N", "quadrupole_coupling_size_MHz": 2.14, "highest_NQR_line_MHz": 2.02}, "N3": {"Vzz_1e21_V_per_m2": -7.98, "asymmetry": 0.82, "isotope": "14N", "quadrupole_coupling_size_MHz": 3.94, "highest_NQR_line_MHz": 3.76}, "F1": {"Vzz_1e21_V_per_m2": 14.1, "asymmetry": 0.03}, "F2": {"Vzz_1e21_V_per_m2": 14.1, "asymmetry": 0.03}, "F3": {"Vzz_1e21_V_per_m2": 13.9, "asymmetry": 0.04}}}, "structure": {"cell": {"a": 5.476, "b": 8.464, "c": 11.784, "beta": 94.47}, "sites": [["C", "2a", 0.0086, 0, 0.4734], ["C", "2a", 0.0841, 0.0906, 0.3834], ["C", "2a", 0.0834, 0.1749, 0.8468], ["C", "2a", 0.0697, 0.5945, 0.7277], ["C", "2a", 0.1506, 0.9931, 0.576], ["C", "2a", 0.3018, 0.176, 0.3979], ["C", "2a", 0.3696, 0.0773, 0.5899], ["C", "2a", 0.444, 0.1695, 0.5013], ["C", "2a", 0.4725, 0.2122, 0.9685], ["H", "2a", -0.0138, 0.6674, 0.7904], ["H", "2a", 0.1615, 0.4339, 0.5371], ["H", "2a", 0.091, 0.9233, 0.6457], ["H", "2a", 0.3573, 0.2494, 0.3288], ["H", "2a", 0.2535, 0.64, 0.7185], ["H", "2a", 0.3967, 0.2061, 0.0511], ["H", "2a", 0.3813, 0.7989, 0.0288], ["H", "2a", 0.3873, 0.7368, 0.4878], ["H", "2a", 0.5196, 0.5699, 0.3297], ["H", "2a", 0.4639, 0.5961, 0.056], ["B", "2a", -0.0527, 0.4906, 0.1176], ["P", "2a", 0.1047, 0.7823, 0.2468], ["N", "2a", 0.1002, 0.4339, 0.7748], ["N", "2a", 0.2786, 0.2637, 0.8841], ["N", "2a", 0.2924, 0.4089, 0.845], ["F", "2a", -0.0617, 0.4754, 0.9988], ["F", "2a", 0.2436, 0.9023, 0.8407], ["F", "2a", 0.1737, 0.4351, 0.1667]], "relaxed_in": "r²SCAN+rVV10", "starting_structure": "a measured one from the Crystallography Open Database"}, "ground_state": {"method": "r²SCAN+rVV10", "program": "dft", "energy_above_hull_meV_per_atom": 285, "magnetic_order": "none"}, "notes_on_the_results": {"notes": ["Among the atoms of B, Vzz lies along 2 different directions.", "By Löwdin's projections, B's p orbital along the axis of Vzz holds 0.67 electrons, and the two across it 0.50 each on average. These counts move charge from anions to cations, so they compare only between sites with like neighbours, and to about 0.03 electron. In our tests an imbalance of under 0.2 electron followed the gradient poorly.", "Where the asymmetry is near 1, Vzz's sign and axis say little.", "The remaining notes are on the crystal's structure and ground state.", "The crystal's relaxation moved far from the starting structure.", "Its volume ends 6% smaller than in the measured structure from which it began. The calculation leaves out thermal and zero-point expansion."]}, "run_times": {"this_property": ["r²SCAN+rVV10 single point with electric field gradients (54 atoms, 72 k-points): 33 s on 16 vCPUs (AMD EPYC).", "r²SCAN+rVV10 single point (54 atoms, 72 k-points): 32 s on 16 vCPUs (AMD EPYC).", "Together these used 17 vCPU-minutes."]}}